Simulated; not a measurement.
{"formula": "CaV2O6", "space_group": "C2/m", "property": "infrared spectrum", "method": {"name": "r²SCAN, from the harmonic vibrations at Γ and the Born charges", "program": "dft", "known_error": "In our tests of r²SCAN on 200 measured infrared and Raman lines of 41 crystals, half of the frequencies were within 1.6% and nine in ten within 7%, soft ones worst, but no intensity was compared with a measurement."}, "notes": ["By symmetry, the optical modes are 8Ag + 4Bg, seen in Raman spectra alone; and 4Au + 8Bu, seen in infrared spectra alone.", "The lines are at their harmonic, transverse frequencies. Stability away from Γ wasn't calculated. Only some are described one by one, mostly the strongest. Intensities are areas, averaged over directions and for a mole of the formula as it's written. A relative one has the largest as 100, and is null where symmetry forbids the line. Brackets give the direction of the field that is absorbed. Only the main shares of the kinetic energy are given. A line with no motion named may still stretch bonds.", "The remaining notes are on the crystal's structure and ground state.", "In our tests on thirteen oxides of pentavalent V, the gap in r²SCAN was from 13% narrower than the measured one to 30% wider, and more often wider."], "caution": "The crystal's structure or ground state is in some doubt; see the notes after the results.", "structure": {"cell": {"a": 10.114, "b": 3.636, "c": 7.132, "beta": 103.49}, "sites": [["Ca", "2a", 0, 0, 0], ["V", "4i", 0.2363, 0, 0.6712], ["O", "4i", 0.0903, 0, 0.7284], ["O", "4i", 0.246, 0, 0.3964], ["O", "4i", 0.3601, 0, 0.8739]], "relaxed_in": "r²SCAN", "starting_structure": "a calculated one from the Materials Project"}, "values": {"infrared_active_lines": 12, "strongest_line_cm-1": 487, "its_intensity_km_per_mol": 2347, "total_intensity_km_per_mol": 9039, "highest_polar_longitudinal_frequency_cm-1": 1051, "lines": [{"frequency_cm-1": 113, "symmetry": "Ag", "relative_intensity": null, "raman_active": true, "kinetic_energy": "O 64%, V 36%"}, {"frequency_cm-1": 202, "symmetry": "Bu (⊥ b)", "relative_intensity": 15, "raman_active": false, "kinetic_energy": "Ca 78%, O 17%"}, {"frequency_cm-1": 246, "symmetry": "Au (∥ b)", "relative_intensity": 20, "raman_active": false, "kinetic_energy": "O 79%, V 21%"}, {"frequency_cm-1": 251, "symmetry": "Bu (⊥ b)", "relative_intensity": 13, "raman_active": false, "kinetic_energy": "Ca 60%, O 32%"}, {"frequency_cm-1": 340, "symmetry": "Au (∥ b)", "relative_intensity": 71, "raman_active": false, "kinetic_energy": "O 73%, Ca 21%"}, {"frequency_cm-1": 487, "symmetry": "Au (∥ b)", "relative_intensity": 100, "raman_active": false, "kinetic_energy": "O 91%", "motion": "stretches V–O"}, {"frequency_cm-1": 604, "symmetry": "Bu (⊥ b)", "relative_intensity": 23, "raman_active": false, "kinetic_energy": "O 69%, V 29%"}, {"frequency_cm-1": 839, "symmetry": "Bu (⊥ b)", "relative_intensity": 75, "raman_active": false, "kinetic_energy": "O 77%, V 23%", "motion": "stretches V–O"}, {"frequency_cm-1": 960, "symmetry": "Bu (⊥ b)", "relative_intensity": 60, "raman_active": false, "kinetic_energy": "O 76%, V 24%", "motion": "stretches V–O"}, {"frequency_cm-1": 1001, "symmetry": "Ag", "relative_intensity": null, "raman_active": true, "kinetic_energy": "O 79%, V 21%", "motion": "stretches V–O"}], "all_absorbing_lines_cm-1": [124, 158, 202, 246, 251, 340, 361, 392, 487, 604, 839, 960], "their_relative_intensities": [2, 1, 15, 20, 13, 71, 4, 0, 100, 23, 75, 60]}, "ground_state": {"method": "r²SCAN", "program": "dft", "energy_above_hull_meV_per_atom": 0, "magnetic_order": "none"}, "notes_on_the_results": {"notes": ["The Born charges, as means over directions and each element's atoms, are 2.91 for Ca, 4.25 for V and −1.90 for O.", "The remaining notes are on the crystal's structure and ground state.", "Only estimates put some other structures of this formula higher, so one may still be lower. They rest partly on a stored DFT result in the DFT code's r²SCAN, and partly on a structure that a learned potential relaxed, and DFT didn't."]}, "run_times": {"this_property": ["r²SCAN DFPT Γ-point phonons, permittivity and Born charges with their ground state (9 atoms, 100 k-points): 96 s on 16 vCPUs (AMD EPYC)."]}}